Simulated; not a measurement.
{"formula": "Zr3NiPd3As4", "space_group": "Pm", "property": "relaxed structure and formation energy", "method": {"name": "r²SCAN", "program": "dft", "known_error": "On compounds other than oxides and halides in our tests, it missed measured formation enthalpies by 0.06 eV per atom and volumes by 1.6% on average. Its competing phases and elements may have used any of our builds. Put on one zero, their energies agreed within 0.13 meV per atom in nine of ten, but about one magnetic run in fifty ended in another state."}, "notes": ["A learned potential took the relaxation's first steps, and DFT finished it. No distortion of lower symmetry was looked for, except any that an order of spins or orbitals brings, so the crystal may be unstable against one.", "The hull is built from a list of measured and predicted phases of these elements, in the same method. Most of those were relaxed by a learned potential and then loosely by DFT, which in a few left the potential's cell as it was.", "In our tests the cohesive energies of 22 transition metals missed by 0.4 eV per atom on average, and a compound carries its elements' errors in proportion.", "The states at the Fermi level are averaged over about 0.1 eV.", "A label such as Zr1 counts that element's sites, in the structure's order.", "Our list of phases has no other structure of this formula, so none was compared."], "structure": {"cell": {"a": 6.625, "b": 3.903, "c": 7.525, "beta": 90.45}, "sites": [["Zr", "1a", 0, 0, 0], ["Zr", "1a", 0.4889, 0, 0.8611], ["Zr", "1b", 0.5585, 0.5, 0.4804], ["Ni", "1a", 0.4026, 0, 0.2297], ["Pd", "1a", 0.8914, 0, 0.6127], ["Pd", "1b", 0.1856, 0.5, 0.7389], ["Pd", "1b", 0.6576, 0.5, 0.1131], ["As", "1a", 0.2785, 0, 0.532], ["As", "1a", 0.7909, 0, 0.2973], ["As", "1b", 0.2706, 0.5, 0.0825], ["As", "1b", 0.7802, 0.5, 0.7991]], "relaxed_in": "r²SCAN", "before_relaxation": {"source": "a calculated one from the Open Quantum Materials Database", "space_group": "Pm", "cell": {"a": 6.645, "b": 3.929, "c": 7.611, "beta": 90.22}, "sites": [["Zr", "1a", 0, 0, 0], ["Zr", "1a", 0.4891, 0, 0.8621], ["Zr", "1b", 0.5592, 0.5, 0.4849], ["Ni", "1a", 0.4028, 0, 0.233], ["Pd", "1a", 0.8888, 0, 0.6144], ["Pd", "1b", 0.1839, 0.5, 0.7382], ["Pd", "1b", 0.6603, 0.5, 0.1171], ["As", "1a", 0.2763, 0, 0.5338], ["As", "1a", 0.7949, 0, 0.2999], ["As", "1b", 0.2722, 0.5, 0.0816], ["As", "1b", 0.7812, 0.5, 0.8025]]}}, "values": {"formation_energy_eV_per_atom": -0.907, "energy_above_hull_meV_per_atom": 19, "cohesive_energy_eV_per_atom": 5.04, "band_gap_eV": 0.0, "states_at_fermi_level_per_eV_per_atom": 0.14, "unenhanced_sommerfeld_coefficient_mJ_per_K2_per_mol_of_atoms": 0.32, "density_g_per_cm3": 8.12, "volume_Å3_per_atom": 17.69, "magnetic_order": "none", "dimensions_of_bonding": 3, "is_polar": true, "nearest_neighbours_Å": {"Ni–As": 2.41, "Pd–As": 2.46, "Zr–As": 2.64}, "neighbours": {"Zr1": "5 As (1 at 2.64, 2 at 2.72 and 2 at 2.86 Å), 5 Pd (1 at 3.00, 2 at 3.04 and 2 at 3.12 Å), 1 Ni at 3.17 Å and 2 Zr at 3.41 and 3.54 Å", "Zr2": "5 As (2 at 2.79, 1 at 2.83 and 2 at 2.95 Å), 1 Ni at 2.84 Å, 5 Pd (4 at 2.94 and 1 at 3.27 Å) and 4 Zr (1 at 3.41, 2 at 3.50 and 1 at 3.54 Å) [1 more As at 3.83 Å]", "Zr3": "5 As (2 at 2.72, 1 at 2.80 and 2 at 2.85 Å), 4 Pd (1 at 2.85, 2 at 3.10 and 1 at 3.16 Å), 2 Ni at 2.90 Å and 2 Zr at 3.50 Å [1 more As at 3.54 Å]", "Ni": "4 As (2 at 2.41, 1 at 2.43 and 1 at 2.62 Å), 2 Pd at 2.73 Å and 4 Zr (1 at 2.84, 2 at 2.90 and 1 at 3.17 Å) [NiAs₄ tetrahedron, angles 99 to 116°]", "Pd1": "4 As (1 at 2.46, 2 at 2.52 and 1 at 2.64 Å), 2 Pd at 2.91 Å and 4 Zr (1 at 3.00, 2 at 3.10 and 1 at 3.27 Å) [PdAs₄ tetrahedron, angles 92 to 117°]", "Pd2": "4 As (2 at 2.57, 1 at 2.64 and 1 at 2.73 Å), 2 Pd at 2.91 Å and 5 Zr (2 at 2.94, 2 at 3.04 and 1 at 3.16 Å)", "Pd3": "4 As (1 at 2.50, 2 at 2.55 and 1 at 2.57 Å), 2 Ni at 2.73 Å and 5 Zr (1 at 2.85, 2 at 2.94 and 2 at 3.12 Å) [PdAs₄ tetrahedron, angles 100 to 114°]", "As1": "1 Ni at 2.43 Å, 3 Pd (2 at 2.57 and 1 at 2.64 Å) and 3 Zr (2 at 2.72 and 1 at 2.83 Å)", "As2": "3 Pd (1 at 2.46 and 2 at 2.55 Å), 1 Ni at 2.62 Å and 3 Zr (1 at 2.64 and 2 at 2.85 Å)", "As3": "2 Ni at 2.41 Å, 2 Pd at 2.57 and 2.64 Å and 4 Zr (2 at 2.72 and 2 at 2.95 Å)", "As4": "4 Pd (1 at 2.50, 2 at 2.52 and 1 at 2.73 Å) and 5 Zr (2 at 2.79, 1 at 2.80 and 2 at 2.86 Å)"}, "shortest_distances_of_other_pairs_Å": {"Ni–Ni": 3.9}, "lowest_mixture_of_other_formulas": [{"formula": "Zr3Pd4As4", "space_group": "Pm", "share_of_atoms": 0.727, "formation_energy_eV_per_atom": -0.934, "structure_is_from": "OQMD"}, {"formula": "Zr2Ni3As3", "space_group": "Pnma", "share_of_atoms": 0.22, "formation_energy_eV_per_atom": -0.861, "structure_is_from": "OQMD"}, {"formula": "Zr2NiAs2", "space_group": "P6_3/mmc", "share_of_atoms": 0.041, "formation_energy_eV_per_atom": -1.142, "structure_is_from": "the Materials Project"}, {"formula": "ZrPd3", "space_group": "P6_3/mmc", "share_of_atoms": 0.011, "formation_energy_eV_per_atom": -0.847, "structure_is_from": "the Materials Project"}], "energy_above_that_mixture_meV_per_atom": 19}, "notes_on_the_results": {"notes": ["Through its 5 As, Zr1 shares edges with 4 Zr, 1 Ni and 5 Pd, and corners with 8 Zr (Zr–As–Zr 132 to 138°), 3 Ni and 5 Pd. Through its 5 As, Zr2 shares edges with 6 Zr, 1 Ni and 5 Pd, and corners with 4 Zr (Zr–As–Zr 132 to 138°), 3 Ni and 5 Pd. Through its 5 As, Zr3 shares edges with 4 Zr, 2 Ni and 4 Pd, and corners with 4 Zr (Zr–As–Zr 134 to 136°) and 8 Pd. Through its 4 As, Ni shares edges with 4 Zr and 2 Pd, and corners with 6 Zr, 2 Ni (Ni–As–Ni 108°) and 6 Pd. Through its 4 As, Pd1 shares edges with 4 Zr and 2 Pd, and corners with 8 Zr, 2 Ni and 6 Pd (Pd–As–Pd 102 to 129°). Through its 4 As, Pd2 shares edges with 5 Zr and 2 Pd, and corners with 5 Zr, 4 Ni and 4 Pd (Pd–As–Pd 99 to 119°). Through its 4 As, Pd3 shares edges with 5 Zr and 2 Ni, and corners with 5 Zr and 8 Pd (Pd–As–Pd 100 to 129°).", "The formation energy is relative to ω-Zr (lower in r²SCAN than its usual form), ferromagnetic fcc Ni, fcc Pd (ferromagnetic in r²SCAN, unlike the real metal; the moments lower that metal by about 10 meV per Pd atom) and black As (not its usual form).", "No lower state came from starting with parallel or opposed spins.", "It has no gap, as the valence and conduction bands overlap, by at least 0.27 eV."]}, "run_times": {"relaxation_and_ground_state": ["The learned potential PET-OMat, first guess at the structure, which DFT may not use (11 atoms): 8 s on 4 vCPUs (Intel Xeon).", "r²SCAN single point, 5 runs (11 atoms): from 19 s (192 k-points, light settings) to 27 s (54 k-points, spin-polarised) on 4 vCPUs (AMD EPYC), summing to 1.8 min.", "r²SCAN single point, 8 runs: from 16 s (11 atoms, 168 k-points, spin-polarised, light settings) to 49 s (22 atoms, 96 k-points, spin-polarised, light settings) on 16 vCPUs, summing to 4.2 min.", "r²SCAN relaxation (11 atoms, 210 k-points, 6 steps): 28 s on 16 vCPUs (AMD EPYC).", "r²SCAN single point with band energies, 3 runs (11 atoms, 216 k-points): from 16 s (bands at 45 k-points) to 68 s (bands at 1,081 k-points) on 16 vCPUs (AMD EPYC), summing to 2.0 min.", "Together these used 1.9 vCPU-hours."]}}